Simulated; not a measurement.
{"formula": "Y2O3", "space_group": "Ia-3", "property": "a dopant's or impurity's charge states, levels and formation energy", "of": {"defect": "Mn on Y's site", "site": ["Y", "8a", 0, 0, 0]}, "series": ["Guests on Y's site in Y2O3 (Ia-3)", "Mn on Y's site in different crystals"], "results": {"r²SCAN": {"method": {"name": "r²SCAN supercell at one k-point, searched from several starting structures in PBEsol, with more supplied afterwards, corrected for its size, and set against HSE06's band edges, with the energies of the states that are stable or nearly so from a larger supercell of 160 atoms", "program": "VASP 6.6.1 for the supercells and the alignment of the band edges, and our DFT code for the host's permittivities, gap in HSE06 and competing phases, with our own scripts for the search, the relaxations and the size correction", "known_error": "As it's run here, against 45 measured levels of 3d metals on a site (19 in Si or Ge), this method was 0.21 eV off on average, or 17% of the gap (101% at worst), and mostly too high, where guessing mid-gap is 24% off. Any that it didn't find in the gap (8) count as at its edge. That missed our pass mark, since it often mistook the change from one guest to another. As it's run here, 30 levels of 3d metals were 0.19 eV from measured ones on average, or 22% of their mean depth, and mostly too high. Any that it didn't find in the gap (1) count as at its edge. The tests of the method as it's run here weren't blind: the calculation, and our rules for which values count, were refined after results on those cases had been seen, though nothing was fitted to them. With earlier builds and no larger supercell, a blind test passed our mark on 28 levels of Ti to Cu, nearly all in tetrahedral semiconductors, whose depths were 0.18 eV from measured ones on average (21% of the mean depth), though both in gaps of over 3.5 eV were 0.8 eV too high. Formation energies were checked only for 8 interstitial 3d metals in Si, and were 0.43 eV (16%) from measured ones on average, and mostly too low.", "formation_energies": "They are VASP's, all lowered by 0.06 eV, which is our DFT code's difference from it on single points at a charge of 0, each with its own elements. That is because VASP's PAW files here are lighter."}, "values": {"host_band_gap_in_HSE06_eV": 5.65, "stable_charges": [2, 1, 0, -1], "further_charges_may_be_stable": true, "transition_levels": [{"charges": "+2/+1", "above_valence_band_eV": 0.34, "below_conduction_band_eV": 5.32}, {"charges": "+1/0", "above_valence_band_eV": 2.46, "below_conduction_band_eV": 3.19}, {"charges": "0/-1", "above_valence_band_eV": 3.06, "below_conduction_band_eV": 2.59}], "formation_energy_with_fermi_level_at_valence_band_top_eV": {"+2": -1.45, "+1": -1.12, "0": 1.35, "-1": 4.41, "-2": 10.09}, "formation_energy_with_fermi_level_in_mid_gap_eV": 1.35, "growth_for_these_energies": {"favours_the_defect": "most", "chemical_potentials_from_elements_at_0_K_eV": {"Mn": -0.56, "Y": -4.59}, "in_equilibrium_with": ["solid YMnO₃ from the Materials Project"]}, "unpaired_electrons": {"+2": 4, "+1": 3, "0": 4, "-1": 5}}, "bader_charges": {"method": "Bader's partition of r²SCAN's density in our DFT code, on VASP's structures and spins, in units of e. They are usually much smaller than formal charges.", "by_the_cell's_charge": {"+2": {"guest": 2.0, "atom_that_it_replaces": 2.22, "nearest_neighbours": [{"element": "O", "count": 6, "mean_charge": -1.24, "in_the_perfect_crystal": -1.47}]}, "+1": {"guest": 1.99, "atom_that_it_replaces": 2.22, "nearest_neighbours": [{"element": "O", "count": 6, "mean_charge": -1.34, "in_the_perfect_crystal": -1.47}]}, "0": {"guest": 1.79, "atom_that_it_replaces": 2.22, "nearest_neighbours": [{"element": "O", "count": 6, "mean_charge": -1.41, "in_the_perfect_crystal": -1.47}]}, "−1": {"guest": 1.5, "atom_that_it_replaces": 2.22, "nearest_neighbours": [{"element": "O", "count": 6, "mean_charge": -1.46, "in_the_perfect_crystal": -1.47}]}}}, "second_code": {"method": "Our DFT code repeated the stable states in r²SCAN as single points on VASP's structures and spins, with its own PAW files and its own energies of the elements. It then searched each for a lower electronic state, with the spin free and the atoms held. The structures, the band edges, any change in a larger supercell and any hydrogen-like estimate are taken from the first calculation, so those aren't checked.", "levels_above_valence_band": {"(+2/+1)": {"VASP_eV": 0.34, "dft_eV": 0.36, "difference_as_percent_of_the_gap": 0.4}, "(+1/0)": {"VASP_eV": 2.46, "dft_eV": 2.54, "difference_as_percent_of_the_gap": 1.3}, "(0/−1)": {"VASP_eV": 3.06, "dft_eV": 3.12, "difference_as_percent_of_the_gap": 1.1}}, "formation_energy_from_the_elements_in_mid_gap": {"VASP_eV": 5.43, "dft_eV": 5.38, "difference_as_percent": -1.0}, "search_by_charge": {"+2": "It found no state more than 0.05 eV lower.", "+1": "It found no state more than 0.05 eV lower.", "0": "It found no state more than 0.05 eV lower.", "−1": "It found no state more than 0.05 eV lower."}}}, "HSE06": {"method": {"name": "HSE06 supercell at one k-point, with the atoms relaxed from where r²SCAN left them after a search in PBEsol, and also from where the other hybrid did, and from the structures that were supplied afterwards, and corrected for its size, with r²SCAN's changes of energy in a larger supercell of 160 atoms", "program": "Our DFT code, after the semilocal runs in VASP 6.6.1, with our own scripts for the search, the relaxations and the size correction", "known_error": "As it's run here, against 45 measured levels of 3d metals on a site (19 in Si or Ge), this method was 0.18 eV off on average, or 16% of the gap (101% at worst), where guessing mid-gap is 24% off. Any that it didn't find in the gap (7) count as at its edge. That missed our pass mark, since it often mistook the change from one guest to another. As it's run here, 30 levels of 3d metals were 0.18 eV from measured ones on average, or 21% of their mean depth. Any that it didn't find in the gap (5) count as at its edge. The tests of the method as it's run here weren't blind: the calculation, and our rules for which values count, were refined after results on those cases had been seen, though nothing was fitted to them."}, "values": {"host_band_gap_eV": 5.65, "stable_charges": null, "transition_levels": [{"charges": "+2/+1", "above_valence_band_eV": null, "below_conduction_band_eV": null}, {"charges": "+1/0", "above_valence_band_eV": null, "below_conduction_band_eV": null}, {"charges": "0/-1", "above_valence_band_eV": null, "below_conduction_band_eV": null}]}}, "DD-RSH-CAM": {"method": {"name": "DD-RSH-CAM supercell at one k-point, with the atoms relaxed from where r²SCAN left them after a search in PBEsol, and also from where the other hybrid did, and from the structures that were supplied afterwards, and corrected for its size, with r²SCAN's changes of energy in a larger supercell of 160 atoms", "program": "Our DFT code, after the semilocal runs in VASP 6.6.1, with our own scripts for the search, the relaxations and the size correction", "known_error": "As it's run here, against 42 measured levels of 3d metals on a site (19 in Si or Ge), this method was 0.23 eV off on average, or 19% of the gap (89% at worst), where guessing mid-gap is 24% off. Any that it didn't find in the gap (7) count as at its edge. That missed our pass mark, since it often mistook the change from one guest to another. It gave no value for 3 more. As it's run here, 27 levels of 3d metals were 0.44 eV from measured ones on average, or 51% of their mean depth. We count that as a miss. Any that it didn't find in the gap (7) count as at its edge. It gave no value for 3 more, which may be the harder ones. The tests of the method as it's run here weren't blind: the calculation, and our rules for which values count, were refined after results on those cases had been seen, though nothing was fitted to them."}, "values": {"host_band_gap_eV": 7.08, "stable_charges": null, "transition_levels": [{"charges": "+2/+1", "above_valence_band_eV": null, "below_conduction_band_eV": null}, {"charges": "+1/0", "above_valence_band_eV": null, "below_conduction_band_eV": null}, {"charges": "0/-1", "above_valence_band_eV": null, "below_conduction_band_eV": null}, {"charges": "-1/-2", "above_valence_band_eV": null, "below_conduction_band_eV": null}]}}}, "agreement": "This defect has settled charges or levels only in r²SCAN, so no other functional confirms them. At a charge of −2 the two hybrids ended in different structures. Each tried the other's only where its notes say so. At a charge of +4 their spins differ, with a net moment of 0 μB in r²SCAN, 2 μB in HSE06 and 2 μB in DD-RSH-CAM.", "formation_energy_from_the_elements_in_mid_gap": {"about": "The guest comes from its element at 0 K, and any atom that it replaces returns to its own, so no compound limits their chemical potentials. The Fermi level is in the middle of HSE06's gap, and each method has its own lowest charge there. The elements have r²SCAN's structures and magnetic orders in each method, but for weak moments and moves worth under 0.05 eV, and any change that r²SCAN found in a larger supercell is added in each. Unless it's noted otherwise, the r²SCAN and rev-vdW-DF2 values are VASP's, shifted by our DFT code's difference from it on single points in r²SCAN. The HSE06 value comes from the same code and supercells as its levels, with no dispersion forces. The rev-vdW-DF2 value comes from single points in VASP on r²SCAN's structures and spins, at each charge within 0.5 eV of the lowest in r²SCAN. HSE06's and rev-vdW-DF2's formation energies haven't been checked against measurements.", "r²SCAN": {"program": "VASP, shifted towards our DFT code", "charge": 0, "energy_eV": 5.38}, "HSE06": {"no_value": "It isn't settled in this method."}, "rev-vdW-DF2": {"program": "VASP, shifted towards our DFT code", "charge": 0, "energy_eV": 5.79}, "agreement": {"on_the_sign": "they agree", "spread_eV": 0.41, "spread_as_percent_of_the_mean_size": 7}}, "explaining_quantities": {"about": "These are for the first supercell, and the charges that came out stable, except those whose energy is only an estimate. Each functional relaxes from the last one's structure, and stops once it's predicted to gain under 8 meV more (16 in r²SCAN, after its first step), so distances may be a few hundredths of an Å off its own minimum, or still the last one's. One k-point can split bonds that should be equal, by as much as 6% for a soft centre in a narrow gap, and so a splitting of that size doesn't show a real distortion. A guest's move off its site may be false too. Orbitals are Kohn–Sham ones at the supercell's one k-point, which misses the band edges, and count from that functional's own valence-band top with no correction for the cell's charge, so they aren't transition levels. The nearest atoms needn't all be bonded.", "host_band_edges_on_r²SCAN's_structure_with_the_mean_potentials_aligned": {"r²SCAN": {"valence_band_top_eV": 0.0, "conduction_band_bottom_eV": 4.67}, "HSE06": {"valence_band_top_eV": -0.74, "conduction_band_bottom_eV": 4.92}}, "host_static_permittivity_in_r²SCAN_principal_values": [12.8, 12.8, 12.8], "r²SCAN": {"moments_and_shares": "within VASP's atomic spheres", "nearest_atoms_of_the_replaced_atom_Å": {"O": [2.28, 2.28, 2.28, 2.28, 2.28, 2.28]}, "by_charge": {"+2": {"no_atom_moved_in_this_functional": true, "nearest_atoms_Å": {"O": [1.91, 1.91, 1.99, 1.99, 2.01, 2.01]}, "guest_off_its_site_Å": 0.13, "largest_move_of_a_host_atom_Å": 0.42, "the_cell's_moment_μB": 4, "moment_on_the_guest_μB": 2.89, "highest_filled_orbital": {"eV": -0.06, "percent_on_the_guest": 4}, "lowest_empty_orbital": {"eV": 0.34, "percent_on_the_guest": 1}}, "+1": {"no_atom_moved_in_this_functional": true, "nearest_atoms_Å": {"O": [1.99, 1.99, 1.99, 2.0, 2.0, 2.01]}, "guest_off_its_site_Å": 0.01, "largest_move_of_a_host_atom_Å": 0.32, "the_cell's_moment_μB": 3, "moment_on_the_guest_μB": 3.0, "highest_filled_orbital": {"eV": -0.02, "percent_on_the_guest": 4}, "lowest_empty_orbital": {"eV": 2.5, "percent_on_the_guest": 58}}, "0": {"no_atom_moved_in_this_functional": true, "nearest_atoms_Å": {"O": [2.02, 2.02, 2.03, 2.03, 2.38, 2.39]}, "guest_off_its_site_Å": 0.0, "largest_move_of_a_host_atom_Å": 0.28, "the_cell's_moment_μB": 4, "moment_on_the_guest_μB": 3.8, "highest_filled_orbital": {"eV": 1.21, "percent_on_the_guest": 53}, "lowest_empty_orbital": {"eV": 2.67, "percent_on_the_guest": 60}}, "-1": {"no_atom_moved_in_this_functional": true, "nearest_atoms_Å": {"O": [2.28, 2.28, 2.29, 2.29, 2.29, 2.29]}, "guest_off_its_site_Å": 0.01, "largest_move_of_a_host_atom_Å": 0.06, "the_cell's_moment_μB": 5, "moment_on_the_guest_μB": 4.55, "highest_filled_orbital": {"eV": 1.92, "percent_on_the_guest": 67}, "lowest_empty_orbital": {"eV": 4.98, "percent_on_the_guest": 3}}}}, "HSE06": {"moments_and_shares": "Hirshfeld's and Voronoi's, in our DFT code", "nearest_atoms_of_the_replaced_atom_Å": {"O": [2.28, 2.28, 2.28, 2.28, 2.28, 2.28]}, "by_charge": {"+4": {"is_settled": false, "nearest_atoms_Å": {"O": [1.81, 1.82, 1.85, 1.98, 2.01, 2.03]}, "guest_off_its_site_Å": 0.41, "largest_move_of_a_host_atom_Å": 0.83, "the_cell's_moment_μB": 2, "moment_on_the_guest_μB": 2.79, "highest_filled_orbital": {"eV": -0.13, "percent_on_the_guest": 0}, "lowest_empty_orbital": {"eV": 1.66, "percent_on_the_guest": 2}}, "+2": {"is_settled": false, "nearest_atoms_Å": {"O": [1.89, 1.89, 1.98, 1.98, 2.0, 2.01]}, "guest_off_its_site_Å": 0.16, "largest_move_of_a_host_atom_Å": 0.45, "the_cell's_moment_μB": 4, "moment_on_the_guest_μB": 2.93, "highest_filled_orbital": {"eV": -0.08, "percent_on_the_guest": 0}, "lowest_empty_orbital": {"eV": 1.82, "percent_on_the_guest": 1}}, "+1": {"is_settled": false, "nearest_atoms_Å": {"O": [1.99, 1.99, 1.99, 2.0, 2.0, 2.01]}, "guest_off_its_site_Å": 0.0, "largest_move_of_a_host_atom_Å": 0.32, "the_cell's_moment_μB": 3, "moment_on_the_guest_μB": 3.06, "highest_filled_orbital": {"eV": 0.0, "percent_on_the_guest": 1}, "lowest_empty_orbital": {"eV": 3.62, "percent_on_the_guest": 50}}, "0": {"is_settled": false, "no_atom_moved_in_this_functional": true, "nearest_atoms_Å": {"O": [2.02, 2.02, 2.03, 2.03, 2.38, 2.39]}, "guest_off_its_site_Å": 0.0, "largest_move_of_a_host_atom_Å": 0.28, "the_cell's_moment_μB": 4, "moment_on_the_guest_μB": 3.8, "highest_filled_orbital": {"eV": 0.76, "percent_on_the_guest": 29}, "lowest_empty_orbital": {"eV": 3.95, "percent_on_the_guest": 55}}, "-1": {"is_settled": false, "nearest_atoms_Å": {"O": [2.29, 2.29, 2.29, 2.3, 2.3, 2.3]}, "guest_off_its_site_Å": 0.0, "largest_move_of_a_host_atom_Å": 0.06, "the_cell's_moment_μB": 5, "moment_on_the_guest_μB": 4.62, "highest_filled_orbital": {"eV": 1.41, "percent_on_the_guest": 47}, "lowest_empty_orbital": {"eV": 5.99, "percent_on_the_guest": 2}}}}, "DD-RSH-CAM": {"moments_and_shares": "Hirshfeld's and Voronoi's, in our DFT code", "nearest_atoms_of_the_replaced_atom_Å": {"O": [2.28, 2.28, 2.28, 2.28, 2.28, 2.28]}, "by_charge": {"+4": {"is_settled": false, "nearest_atoms_Å": {"O": [1.8, 1.82, 1.85, 1.97, 1.99, 2.03]}, "guest_off_its_site_Å": 0.41, "largest_move_of_a_host_atom_Å": 0.84, "the_cell's_moment_μB": 2, "moment_on_the_guest_μB": 3.1, "highest_filled_orbital": {"eV": -0.14, "percent_on_the_guest": 0}, "lowest_empty_orbital": {"eV": 4.18, "percent_on_the_guest": 1}}, "+2": {"is_settled": false, "nearest_atoms_Å": {"O": [1.87, 1.95, 1.96, 1.96, 2.03, 2.04]}, "guest_off_its_site_Å": 0.14, "largest_move_of_a_host_atom_Å": 0.49, "the_cell's_moment_μB": 4, "moment_on_the_guest_μB": 3.27, "highest_filled_orbital": {"eV": 0.01, "percent_on_the_guest": 2}, "lowest_empty_orbital": {"eV": 4.07, "percent_on_the_guest": 2}}, "+1": {"is_settled": false, "nearest_atoms_Å": {"O": [1.99, 1.99, 1.99, 2.0, 2.0, 2.01]}, "guest_off_its_site_Å": 0.0, "largest_move_of_a_host_atom_Å": 0.32, "the_cell's_moment_μB": 3, "moment_on_the_guest_μB": 3.4, "highest_filled_orbital": {"eV": 0.2, "percent_on_the_guest": 2}, "lowest_empty_orbital": {"eV": 4.98, "percent_on_the_guest": 45}}, "0": {"is_settled": false, "nearest_atoms_Å": {"O": [2.01, 2.02, 2.02, 2.02, 2.37, 2.38]}, "guest_off_its_site_Å": 0.0, "largest_move_of_a_host_atom_Å": 0.28, "the_cell's_moment_μB": 4, "moment_on_the_guest_μB": 3.89, "highest_filled_orbital": {"eV": 0.39, "percent_on_the_guest": 12}, "lowest_empty_orbital": {"eV": 5.95, "percent_on_the_guest": 57}}, "-1": {"is_settled": false, "nearest_atoms_Å": {"O": [2.3, 2.3, 2.3, 2.3, 2.3, 2.31]}, "guest_off_its_site_Å": 0.0, "largest_move_of_a_host_atom_Å": 0.05, "the_cell's_moment_μB": 5, "moment_on_the_guest_μB": 4.7, "highest_filled_orbital": {"eV": 0.8, "percent_on_the_guest": 26}, "lowest_empty_orbital": {"eV": 7.44, "percent_on_the_guest": 2}}, "-2": {"is_settled": false, "nearest_atoms_Å": {"O": [2.21, 2.22, 2.22, 2.47, 2.47, 2.48]}, "guest_off_its_site_Å": 0.24, "largest_move_of_a_host_atom_Å": 0.16, "the_cell's_moment_μB": 4, "moment_on_the_guest_μB": 4.62, "highest_filled_orbital": {"eV": 5.1, "percent_on_the_guest": 8}, "lowest_empty_orbital": {"eV": 7.44, "percent_on_the_guest": 2}}}}}, "structure": {"host": {"relaxed_in": "r²SCAN", "relaxed_by": "our DFT code", "cell": {"a": 10.609}, "sites": [["Y", "8a", 0, 0, 0], ["Y", "24d", 0.2826, 0, 0.25], ["O", "48e", 0.0983, 0.1408, 0.6299]], "starting_structure": "a measured one from the Crystallography Open Database"}, "defect_in_r²SCAN": {"supercell_vectors_Å": [[0.0, 0.0, -10.609], [0.0, 10.609, 0.0], [10.609, 0.0, 0.0]], "the_16_nearest_atoms_from_the_guest_by_charge_Å": {"+2": [["O", -1.19, 0.73, -1.3], ["O", -0.74, 1.24, 1.25], ["O", 1.33, -0.88, 1.19], ["O", 1.36, 1.21, -0.82], ["O", -1.26, -1.32, 0.84], ["O", 0.93, -1.4, -1.1], ["Y", -2.54, 2.17, 0.03], ["Y", 0.06, 2.54, -2.25], ["Y", -2.17, -0.12, 2.63], ["Y", 2.36, -0.04, -2.58], ["Y", 0.09, -2.72, 2.25], ["Y", 2.8, -2.41, -0.01], ["Y", -2.9, -0.14, -2.64], ["Y", 0.13, 2.55, 2.99], ["Y", 2.72, 2.9, 0.05], ["Y", -2.56, -3.06, -0.04]], "+1": [["O", 1.3, 1.25, -0.82], ["O", -0.82, 1.3, 1.26], ["O", 1.26, -0.82, 1.3], ["O", -1.27, 0.82, -1.32], ["O", -1.32, -1.27, 0.82], ["O", 0.83, -1.32, -1.27], ["Y", -0.03, 2.6, -2.24], ["Y", -2.24, -0.03, 2.6], ["Y", -2.61, 2.23, 0.02], ["Y", 0.02, -2.61, 2.23], ["Y", 2.24, 0.02, -2.61], ["Y", 2.6, -2.24, -0.03], ["Y", 0.04, 2.63, 2.98], ["Y", 2.98, 0.04, 2.63], ["Y", 2.64, 2.98, 0.04], ["Y", -2.98, -0.05, -2.64]], "0": [["O", 1.28, -0.86, 1.3], ["O", -1.28, 0.85, -1.31], ["O", 1.35, 1.24, -0.87], ["O", -1.35, -1.25, 0.87], ["O", -1.07, 1.56, 1.44], ["O", 1.08, -1.57, -1.45], ["Y", 0.02, -2.58, 2.23], ["Y", -0.02, 2.58, -2.23], ["Y", -2.26, 0.03, 2.62], ["Y", 2.26, -0.04, -2.62], ["Y", -2.63, 2.28, 0.05], ["Y", 2.63, -2.28, -0.06], ["Y", 2.97, 0.03, 2.62], ["Y", -2.97, -0.04, -2.63], ["Y", 2.63, 2.97, 0.03], ["Y", -2.63, -2.97, -0.04]], "-1": [["O", -1.49, -1.38, 1.04], ["O", 1.5, 1.38, -1.03], ["O", 1.04, -1.5, -1.38], ["O", -1.03, 1.5, 1.38], ["O", -1.38, 1.04, -1.5], ["O", 1.39, -1.04, 1.5], ["Y", -2.61, 2.27, 0.01], ["Y", 2.27, 0.01, -2.61], ["Y", -2.26, 0.0, 2.61], ["Y", 0.0, 2.61, -2.27], ["Y", 0.01, -2.61, 2.27], ["Y", 2.62, -2.27, 0.0], ["Y", -2.98, 0.0, -2.63], ["Y", -2.63, -2.98, 0.0], ["Y", 0.0, -2.63, -2.98], ["Y", 2.64, 2.98, 0.01]]}}}, "notes": {"on all the methods": ["Charges from +4 to −2 were calculated, in a supercell of 80 atoms whose images lie 10.6 Å apart. There, at one mean-value k-point, away from Γ, VASP relaxed 139 defect structures with PBEsol, and then, with r²SCAN, the best at each charge that the defect held. A relaxation stops, often at its first step in the second functional, once it is predicted to gain under 4 meV more in the first or 8 meV in the second (16 after its first step), and that gain is counted. One that runs out of steps may have up to 50 meV left. The size correction (after Kumagai and Oba) uses a static permittivity of 12.8. Of the structures in PBEsol, 40 began from random distortions on the reported site, at charges of +4, +2, +1, 0, −1 and −2. Where PBEsol left other forms near the best there, the lowest few were relaxed in r²SCAN too. Last, ten in PBEsol began from the best structure of a nearby charge. That stage found no clearly lower state that is counted. After all that, one more structure on the reported site was supplied, since other runs of ours suggested a lower state or a further stable charge. At +2 there was one that we had relaxed from HSE06's structure in a first pass. That one was relaxed in r²SCAN in the first supercell and, if it was sound there, in the larger one, which decides. That lowered r²SCAN's own state by 0.57 eV at +2. No such find was supplied at other charges, whose changes in the larger supercell stay as they were. Any other site is compared with this one as it was before those finds. Each of two sites of Y had its own search through the charges. The numbers here are for the site Y1, on which the defect costs least in r²SCAN, to within 0.05 eV, at a charge of 0.", "The levels on the other site are only for information, and are from r²SCAN's energies in the first supercell, counted from HSE06's valence-band top. On Y2 it costs 0.13 eV more in mid-gap, and has (+3/+2) at 0.26 eV; (+2/+1) at 0.68 eV; (+1/0) at 2.15 eV; (0/−1) at 2.96 eV; (−1/−2) at 5.48 eV.", "Only the nearest neighbours are listed, so longer bonds may be left out.", "An element's sites are numbered in the order in which the structure lists them.", "Every value leaves out spin–orbit coupling, which in r²SCAN hardly changes the host's gap.", "The host was relaxed with its symmetry kept. On a coarser k-mesh that both codes took, VASP's gap with the supercell's PAW files differs from our DFT code's in HSE06 by −0.007 eV (−0.1%), and in DD-RSH-CAM by −0.018 eV (−0.3%).", "DD-RSH-CAM's share of exact exchange comes from the electronic permittivity in r²SCAN, and wasn't made self-consistent. Fitted to the screening in the random-phase approximation on r²SCAN's bands, its inverse range is 1.37 Å⁻¹.", "The search can still miss a lower structure. In 91 settled defects of a random sample, twelve further random starting structures at each charge that they held lowered the least energy at some Fermi level by over 0.1 eV in 11, in r²SCAN's first supercell. The median of those falls was 0.4 eV (17% of the gap), and the largest 1.9 eV. Counting unstable charges too, 27 of 424 states fell by over 0.1 eV. This record's values include no such further random structures.", "To scale any error here, 0.1 eV is 1.8% of this crystal's gap in HSE06. The tests and other runs of ours that the methods' notes cite mostly used earlier builds of the programs."], "on r²SCAN": ["Aligned by the mean electrostatic potential, HSE06's valence-band top lies 0.74 eV below r²SCAN's, and its conduction-band bottom 0.24 eV above r²SCAN's, whose gap is 4.67 eV with the supercell's settings. Unless it is said below, a deep level stays put while those edges move, so its depth changes by that edge's shift.", "With r²SCAN, VASP also relaxed the states that are stable or nearly so in a larger supercell, of 160 atoms whose images lie 15.0 Å apart, and corrected them likewise. That changed their energies by −0.02 eV at +2, −0.01 eV at +1, −0.01 eV at 0, +0.02 eV at −1 and −0.01 eV at −2. The results include those changes, while the structures and the relaxation that follows a capture are the first cell's. Any other charge takes the change of the nearest one that was repeated. Counting from the valence-band top, the first cell alone gave (+2/+1) at 0.33 eV; (+1/0) at 2.46 eV; (0/−1) at 3.04 eV.", "At a charge of +2, with four unpaired electrons and 75% of the atoms' spin on one Mn, it has 6 O at 1.91 to 2.01 Å, where Y had 6 O at 2.28 Å. At a charge of +1, with three unpaired electrons and 96% of the atoms' spin on one Mn, it has 6 O at 1.99 to 2.01 Å, where Y had 6 O at 2.28 Å. At a charge of 0, with four unpaired electrons and 95% of the atoms' spin on one Mn, it has 6 O at 2.02 to 2.39 Å, where Y had 6 O at 2.28 Å. At a charge of −1, with five unpaired electrons and 96% of the atoms' spin on one Mn, it has 6 O at 2.29 Å, where Y had 6 O at 2.28 Å.", "At a charge of −1 the defect can capture a hole from the valence-band top, which frees 3.06 eV. Its luminescence isn't settled, since the run at a charge of 0 with the atoms held didn't finish.", "Where Mn has a partly filled d or f shell, its levels are less sure, since r²SCAN misplaces such a shell. At a charge of +4 a state with four unpaired electrons lay lowest in PBEsol, but had some of its charge in a band. So the one that was kept, with no unpaired electrons, may be an excited state, and that charge more stable than it seems.", "No formation energy is given at a charge of +4, where the spin that lay lowest in PBEsol had some of its charge in a band, so that the one that was kept may be an excited state.", "O₂ is taken as no richer than at 1000 K and 1 bar, and all else is at 0 K. With the Fermi level less than 1.12 eV above the valence-band top, or less than 1.24 eV below the conduction-band bottom, its energy is below zero, so it would form until it had pushed the Fermi level back.", "The level (+2/+1) lies inside r²SCAN's own valence band, and would leave the gap if it moved with that edge to HSE06's. By this method, the last hole at a charge of +2 is bound hardly more deeply, if at all, than one that traps itself in the perfect crystal, which gains 0.51 eV with its self-interaction avoided. So it may belong or pass to the host, and that charge may not be stable. HSE06 often makes so wide a gap too narrow, by a few tenths of an eV or, in the widest, by over 2 eV, so levels may lie further from one edge or both than is given, and one just inside the true gap may be missed. The edges' error also passes into the formation energies of charged states, and of those with a shallow or localised carrier.", "The chemical potentials rest on energies at 0 K in r²SCAN, by our DFT code, of the elements, the host and any competing phases, each relaxed within its symmetry and searched for lower magnetic states in small cells. Those phases were picked from lists of known and predicted crystals by earlier calculations and learned potentials' estimates, so one may have been missed. Unmeasured cells that seem to be only the host with a little of the guest weren't counted.", "The formation energy depends only on the difference between the two chemical potentials, and other pairs may give the same."], "on HSE06": ["Our DFT code then relaxed the perfect cell and eleven of the defect's structures in HSE06, on the same lattice. The perfect cell's atoms hardly moved. The valence-band top and the gap of 5.65 eV are HSE06's by our DFT code for the crystal's own cell, whose atoms were relaxed likewise, but on a k-mesh and with its symmetry kept. That hardly changed the gap.", "At a charge of +4, some of the holes are in a bond between the host's own O atoms. In HSE06 the lowest such bond that we found in the perfect crystal, calculated likewise, has its own level (+2/0) 0.46 eV above the valence-band top. The defect's state in HSE06 lies 0.69 eV higher than it would with such holes in such bonds far away (by that bond's energy in the first supercell), so they are taken as the host's, and that method counts no charge from +4 up. Whether a charge more positive than +2 is stable isn't known.", "At each structure's end our DFT code searched for a lower electronic state, with the net spin free. The atoms were held in that search, so it can miss a state that is lower only once they have moved. At a charge of +2 the state that counts is that search's, with four unpaired electrons, and lies 0.04 eV below the state with two unpaired electrons from which the search began, which is part of its gain on relaxing.", "At a charge of +4 the defect was also relaxed from the structure and spin that it has in DD-RSH-CAM, which gave the state that counts, whose gain on relaxing is from there. At a charge of +2 the defect was also relaxed from the structure and spin that it has in DD-RSH-CAM, which gave no clearly lower state that it holds tightly. At a charge of −2 the defect was also relaxed from the structure and spin that it has in DD-RSH-CAM, which gave no clearly lower state that it holds tightly. Last, this hybrid relaxed the defect straight from each supplied structure. At +2 that gave no clearly lower state that is counted.", "With r²SCAN, VASP also relaxed the states that are stable or nearly so in a larger supercell, of 160 atoms whose images lie 15.0 Å apart, and corrected them likewise. That changed their energies by −0.02 eV at +2, −0.01 eV at +1, −0.01 eV at 0, +0.02 eV at −1 and −0.01 eV at −2. HSE06 wasn't run in that cell, and its energies at those charges are given the same changes. Any other charge takes the change of the nearest one that was repeated.", "As the Fermi level rises through the gap, the defect's charge seems to go from +4 to +2, then +1, then 0, then −1. (+4/+2) isn't settled: at a charge of +3, a further electron may well be held like the one before it, but this method can't show by how much. Whatever that state's energy, the charges +4 and +2 cross 0.15 eV above the valence-band top and 5.51 eV below the conduction-band bottom. The charge of +2 may not be stable at all, since the state at a charge of +3 may lie lower. (+2/+1) isn't settled, and came out 0.21 eV above the valence-band top and 5.44 eV below the conduction-band bottom. (+1/0) isn't settled, and came out 1.92 eV above the valence-band top and 3.73 eV below the conduction-band bottom. (0/−1) isn't settled, and came out 2.70 eV above the valence-band top and 2.96 eV below the conduction-band bottom.", "Counting from the valence-band top, the study from r²SCAN's energies, in the same gap, has (+2/+1) at 0.34 eV; (+1/0) at 2.47 eV; (0/−1) at 3.06 eV.", "At a charge of +4, with two unpaired electrons and 71% of the atoms' spin on one Mn, it has 6 O at 1.81 to 2.03 Å, where Y had 6 O at 2.28 Å, and lies 0.4 Å off the site, and 2 O atoms have moved 0.8 Å towards the defect's site, and two O have formed a bond of 1.46 Å. At a charge of +2, with four unpaired electrons and 72% of the atoms' spin on one Mn, it has 6 O at 1.89 to 2.01 Å, where Y had 6 O at 2.28 Å. At a charge of +1, with three unpaired electrons and 96% of the atoms' spin on one Mn, it has 6 O at 1.99 Å, where Y had 6 O at 2.28 Å. At a charge of 0, with four unpaired electrons and 95% of the atoms' spin on one Mn, it has 6 O at 2.02 to 2.39 Å, where Y had 6 O at 2.28 Å. At a charge of −1, with five unpaired electrons and 93% of the atoms' spin on one Mn, it has 6 O at 2.30 Å, where Y had 6 O at 2.28 Å.", "The defect's own relaxation in HSE06 gained 0.03 eV at +4, 0.47 eV at +2, 0.00 eV at +1, 0.00 eV at 0, 0.01 eV at −1 and 0.02 eV at −2.", "The following capture's numbers are only for information, and aren't settled, since its level isn't. At a charge of 0 the defect can capture an electron from the conduction-band bottom, which frees 2.96 eV. The atoms then move, by 2.9 amu^½ Å in mass-weighted distance, and give 1.77 eV to phonons, so the emission peaks at 1.19 eV. Of that relaxation, 0.35 eV is the correction for the cell's size, mostly for the ions' polarisation beyond it. The motion and its forces are only those within the cell. By the forces that set off that motion, the phonons' mean energy is 59 meV, and so the Huang–Rhys factor is 30. That makes the band 0.76 eV wide at half its height in the cold, and 0.84 eV at 300 K. The two states' parabolas cross 0.20 eV up, which is the classical barrier to capture without light. Any error in HSE06's gap passes into these energies.", "Where Mn has a partly filled d or f shell, its levels are less sure, since its starting structures and spins come mostly from semilocal functionals, and a hybrid too can misplace such a shell. That near the valence-band top, and at so high a charge, (+2/+1) may not lie in the gap at all, given the error of the correction for the cell's size.", "HSE06 often makes so wide a gap too narrow, by a few tenths of an eV or, in the widest, by over 2 eV, so levels may lie further from one edge or both than is given, and one just inside the true gap may be missed.", "The search can miss holes that are trapped on separate anions, and the hybrid was given a further start for them only where its notes say so, on one choice of atoms. So a state with several holes may lie lower than any here, by some tenths of an eV or more, which would move or add levels on the valence band's side."], "on DD-RSH-CAM": ["Our DFT code then relaxed the perfect cell and eleven of the defect's structures in DD-RSH-CAM, on the same lattice. The perfect cell's atoms moved by up to 0.01 Å, which gained 0.03 eV, and the defect's structures were given the same moves beforehand. The valence-band top and the gap of 7.08 eV are DD-RSH-CAM's by our DFT code for the crystal's own cell, whose atoms were relaxed likewise, but on a k-mesh and with its symmetry kept. That hardly changed the gap. DD-RSH-CAM's share of exact exchange falls from 100% at short range to 27% at long range, which is the inverse of the crystal's electronic permittivity, and is half way between at 0.3 Å.", "At a charge of +4, some of the holes are in a bond between the host's own O atoms. In DD-RSH-CAM the lowest such bond that we found in the perfect crystal, calculated likewise, has its own level (+2/0) 1.54 eV above the valence-band top. The defect's state in DD-RSH-CAM lies 0.51 eV higher than it would with such holes in such bonds far away (by that bond's energy in the first supercell), so they are taken as the host's, and that method counts no charge from +4 up. Whether a charge more positive than +2 is stable isn't known.", "At each structure's end our DFT code searched for a lower electronic state, with the net spin free. The atoms were held in that search, so it can miss a state that is lower only once they have moved. At a charge of +4 the state that counts is that search's, with two unpaired electrons, and lies 4.05 eV below the state with no net spin from which the search began, which is part of its gain on relaxing.", "At a charge of +4 the defect was also relaxed from the structure and spin that it has in HSE06, which gave no clearly lower state that it holds tightly. At a charge of +2 the defect was also relaxed from the structure and spin that it has in HSE06, which gave no clearly lower state that it holds tightly. At a charge of −2 the defect was also relaxed from the structure and spin that it has in HSE06, which gave no clearly lower state that it holds tightly. Last, this hybrid relaxed the defect straight from each supplied structure. At +2 that gave the state that counts, whose gain on relaxing is from there.", "With r²SCAN, VASP also relaxed the states that are stable or nearly so in a larger supercell, of 160 atoms whose images lie 15.0 Å apart, and corrected them likewise. That changed their energies by −0.02 eV at +2, −0.01 eV at +1, −0.01 eV at 0, +0.02 eV at −1 and −0.01 eV at −2. DD-RSH-CAM wasn't run in that cell, and its energies at those charges are given the same changes. Any other charge takes the change of the nearest one that was repeated.", "As the Fermi level rises through the gap, the defect's charge seems to go from +4 to +2, then +1, then 0, then −1, then −2. (+4/+2) isn't settled: at a charge of +3, a further electron may well be held like the one before it, but this method can't show by how much. Whatever that state's energy, the charges +4 and +2 cross 1.32 eV above the valence-band top and 5.76 eV below the conduction-band bottom. The charge of +2 may not be stable at all, since the state at a charge of +3 may lie lower. (+2/+1) isn't settled, and came out 1.39 eV above the valence-band top and 5.69 eV below the conduction-band bottom. (+1/0) isn't settled, and came out 2.04 eV above the valence-band top and 5.04 eV below the conduction-band bottom. (0/−1) isn't settled, and came out 3.09 eV above the valence-band top and 4.00 eV below the conduction-band bottom. (−1/−2) isn't settled, and came out 6.93 eV above the valence-band top and 0.15 eV below the conduction-band bottom.", "Counting from the valence-band top, the study from r²SCAN's energies, in HSE06's gap of 5.7 eV, has (+2/+1) at 0.34 eV; (+1/0) at 2.47 eV; (0/−1) at 3.06 eV. That puts (+2/+1) 5.32 eV, (+1/0) 3.19 eV and (0/−1) 2.59 eV below HSE06's conduction-band bottom.", "At a charge of +4, with two unpaired electrons and 73% of the atoms' spin on one Mn, it has 6 O at 1.80 to 2.03 Å, where Y had 6 O at 2.28 Å, and lies 0.4 Å off the site, and 2 O atoms have moved 0.8 Å towards the defect's site, and two O have formed a bond of 1.45 Å. At a charge of +2, with four unpaired electrons and 72% of the atoms' spin on one Mn, it has 6 O at 1.87 to 2.04 Å, where Y had 6 O at 2.28 Å. At a charge of +1, with three unpaired electrons and 88% of the atoms' spin on one Mn, it has 6 O at 2.00 Å, where Y had 6 O at 2.28 Å. At a charge of 0, with four unpaired electrons and 96% of the atoms' spin on one Mn, it has 6 O at 2.01 to 2.38 Å, where Y had 6 O at 2.28 Å. At a charge of −1, with five unpaired electrons and 94% of the atoms' spin on one Mn, it has 6 O at 2.30 Å, where Y had 6 O at 2.28 Å.", "The defect's own relaxation in DD-RSH-CAM gained 7.85 eV at +4, 0.15 eV at +2, 0.01 eV at +1, 0.00 eV at 0, 0.02 eV at −1 and 0.13 eV at −2.", "The following capture's numbers are only for information, and aren't settled, since its level isn't. At a charge of 0 the defect can capture an electron from the conduction-band bottom, which frees 4.00 eV. The atoms then move, by 3.0 amu^½ Å in mass-weighted distance, and give 2.10 eV to phonons, so the emission peaks at 1.90 eV. Of that relaxation, 0.37 eV is the correction for the cell's size, mostly for the ions' polarisation beyond it. The motion and its forces are only those within the cell. By the forces that set off that motion, the phonons' mean energy is 63 meV, and so the Huang–Rhys factor is 33. That makes the band 0.86 eV wide at half its height in the cold, and 0.93 eV at 300 K. The two states' parabolas cross 0.43 eV up, which is the classical barrier to capture without light. Any error in DD-RSH-CAM's gap passes into these energies.", "Where Mn has a partly filled d or f shell, its levels are less sure, since its starting structures and spins come mostly from semilocal functionals, and a hybrid too can misplace such a shell. That near the conduction-band bottom, and at so high a charge, (−1/−2) may not lie in the gap at all, given the error of the correction for the cell's size.", "In our tests on oxides of Zn, Cd or main-group metals, DD-RSH-CAM's gap was usually wider than the measured one, in nine of them by 0.7 eV on average. So this gap may be too wide, and levels may lie nearer one edge or both than is given.", "The search can miss holes that are trapped on separate anions, and the hybrid was given a further start for them only where its notes say so, on one choice of atoms. So a state with several holes may lie lower than any here, by some tenths of an eV or more, which would move or add levels on the valence band's side."]}, "run_times": ["HSE06 single point, with a search for lower states, in our DFT code, 2 runs (80 atoms): 388 to 1,603 s each on 8 vCPUs (AMD EPYC, Intel Xeon).", "HSE06 relaxation, with a search for lower states, in our DFT code, 13 runs (80 atoms): 232 to 11,515 s each on 8 vCPUs (AMD EPYC, Intel Xeon).", "HSE06 band edges of the host in our DFT code (40 atoms): 54 s on 16 vCPUs (AMD EPYC).", "HSE06 relaxation of the host's own cell in our DFT code (40 atoms): 318 s on 8 vCPUs (Intel Xeon).", "HSE06 band edges of the host in our DFT code (40 atoms): 151 s on 8 vCPUs (Intel Xeon).", "DD-RSH-CAM single point, with a search for lower states, in our DFT code, 2 runs (80 atoms): 528 to 2,539 s each on 8 vCPUs (AMD EPYC, Intel Xeon).", "DD-RSH-CAM relaxation, with a search for lower states, in our DFT code, 12 runs (80 atoms): 414 to 22,366 s each on 8 vCPUs (AMD EPYC, Intel Xeon).", "DD-RSH-CAM band edges of the host in our DFT code (40 atoms): 93 s on 16 vCPUs (AMD EPYC).", "DD-RSH-CAM relaxation of the host's own cell in our DFT code (40 atoms): 278 s on 8 vCPUs (AMD EPYC).", "DD-RSH-CAM band edges of the host in our DFT code (40 atoms): 675 s on 8 vCPUs (Intel Xeon).", "HSE06 single point of a reference in our DFT code, 2 runs (2 to 29 atoms): 32 to 1,838 s each on 8 vCPUs (AMD EPYC).", "r²SCAN single point, with a search for lower states, in our DFT code, 5 runs (80 atoms): 51 to 657 s each on 8 vCPUs (AMD EPYC, Intel Xeon).", "r²SCAN single point of a reference in our DFT code, 2 runs (2 to 29 atoms): 11 to 104 s each on 8 vCPUs (AMD EPYC, Intel Xeon)."]}